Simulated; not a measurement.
{"material": "amorphous Sc₀.₆Zr₀.₄O₁.₇ on monolayer MoS₂", "family": "amorphous insulators on monolayer channels", "design": {"channel": "MoS2", "host": "Sc", "guest": "Zr", "share": 0.4, "nitrogen": 0}, "what": "one cell of amorphous Sc₀.₆Zr₀.₄O₁.₇", "formula": "Sc24Zr16O68", "method": "Quenched from the melt with the learned potential PET-MAD, which also gave the vibrations, and relaxed with its cell in r²SCAN (our DFT code). The gap with vibrations is from one snapshot, so its difference from the gap at rest is noisy. A gap is at Γ. It passes over one filled level for every 20 anions, and up to as many empty ones that are spread over fewer than ten atoms. The optical permittivity is from r²SCAN in VASP.", "check_against_measurements": {"summary": "This method failed its check, against 20 barriers for holes by photoemission on MoS₂ and WS₂ of one or more layers. A change of insulator was 1.31 eV off (root mean square), where 0.5 was allowed and predicting no change gives 1.28. The values were 1.0 eV off, and the worst, one each of TiO₂ and ZnO, 2.5 eV. Three changes of channel on silica were 0.95 eV off, against 0.57. Six conduction edges by internal photoemission were from 0.4 eV too low to 1.4 eV too high. These figures are from before hydrogen was tethered to the anions in the melt. The channel's gap, which the barrier for electrons subtracts, is unchecked, as are the density, the permittivity and the bonds.", "properties": {}}, "caveats": ["By our own rule, a cell is partly crystallised if its cations' strongest Bragg peak is over half a perfect crystal's. Glassy ones have 0.15 to 0.4 of it, and some lie between.", "The hybrid's gaps of these glasses can miss those of real films by about 2 eV either way. Silica's is 9.9 eV against a measured 8.9 (Afanas'ev and Stesmans, 2000)."], "quench_ps": 14.4, "partly_crystallised": false, "density_g_cm3": 4.382, "optical_permittivity_zz": 4.361, "gap_ev": {"r2scan": 4.428, "hse06": 5.6, "dielectric_dependent_pbe0": 6.162, "dielectric_dependent_pbe0_with_vibrations": 5.721}, "cations": {"Sc": {"anions_around": 5.958, "median_bond_angstrom": 2.103}, "Zr": {"anions_around": 6.438, "median_bond_angstrom": 2.137}}, "largest_force_left_ev_angstrom": 0.044, "structure_from_learned_potential": {"lattice_angstrom": [[11.119, 0.0, 0.0], [0.0, 11.119, 0.0], [0.0, 0.0, 11.119]], "sites_fractional": [["Zr", 0.7224, 0.3064, 0.2332], ["Sc", 0.0493, 0.5717, 0.4401], ["Zr", 0.9197, 0.8272, 0.4338], ["O", 0.8501, 0.6293, 0.0567], ["Sc", 0.4275, 0.7275, 0.718], ["O", 0.3911, 0.4391, 0.6161], ["Sc", 0.7857, 0.1214, 0.9831], ["Zr", 0.5729, 0.9226, 0.9692], ["O", 0.9833, 0.9205, 0.585], ["O", 0.2338, 0.9421, 0.977], ["O", 0.1996, 0.1388, 0.4571], ["Zr", 0.7829, 0.4584, 0.4776], ["O", 0.8695, 0.3901, 0.154], ["O", 0.4093, 0.3026, 0.0605], ["O", 0.3557, 0.1781, 0.869], ["O", 0.6358, 0.0784, 0.8907], ["Zr", 0.2328, 0.5239, 0.6725], ["O", 0.4108, 0.5889, 0.0483], ["Sc", 0.3219, 0.009, 0.8211], ["Zr", 0.104, 0.7358, 0.2032], ["Sc", 0.3383, 0.9435, 0.1349], ["Sc", 0.6259, 0.1984, 0.4997], ["O", 0.9188, 0.7919, 0.2317], ["O", 0.8118, 0.3645, 0.7136], ["Zr", 0.4852, 0.6894, 0.2361], ["O", 0.778, 0.823, 0.563], ["O", 0.9945, 0.4464, 0.8459], ["Sc", 0.2832, 0.7611, 0.4373], ["Sc", 0.147, 0.0796, 0.2874], ["O", 0.3281, 0.3226, 0.309], ["O", 0.8911, 0.2695, 0.9619], ["O", 0.9942, 0.8626, 0.9389], ["O", 0.0931, 0.7521, 0.4094], ["O", 0.1184, 0.1962, 0.866], ["O", 0.3447, 0.066, 0.2815], ["Zr", 0.4364, 0.3968, 0.4414], ["O", 0.6862, 0.4537, 0.9176], ["Sc", 0.9669, 0.2664, 0.7872], ["O", 0.1528, 0.1594, 0.1035], ["Sc", 0.8643, 0.4542, 0.98], ["Zr", 0.6422, 0.4315, 0.7284], ["O", 0.7468, 0.9312, 0.0548], ["O", 0.6533, 0.7386, 0.3186], ["O", 0.7193, 0.478, 0.3142], ["O", 0.076, 0.5623, 0.2594], ["Zr", 0.0716, 0.0443, 0.95], ["Sc", 0.7034, 0.7279, 0.7039], ["O", 0.7592, 0.8794, 0.7981], ["O", 0.1498, 0.6905, 0.0311], ["O", 0.181, 0.3355, 0.6515], ["O", 0.2838, 0.4193, 0.8407], ["Sc", 0.1319, 0.0297, 0.6039], ["O", 0.4397, 0.5371, 0.3327], ["O", 0.6249, 0.6027, 0.1432], ["O", 0.5306, 0.2987, 0.7758], ["O", 0.5589, 0.2713, 0.3285], ["O", 0.4461, 0.8199, 0.3732], ["O", 0.3107, 0.092, 0.6599], ["O", 0.9459, 0.0638, 0.0767], ["O", 0.6424, 0.7477, 0.9359], ["O", 0.0725, 0.5993, 0.632], ["Sc", 0.9233, 0.5305, 0.7067], ["O", 0.6532, 0.2342, 0.0798], ["O", 0.9934, 0.9945, 0.3488], ["Sc", 0.4329, 0.2143, 0.2088], ["Sc", 0.1061, 0.2999, 0.4887], ["Sc", 0.8916, 0.13, 0.4286], ["O", 0.4374, 0.2245, 0.5346], ["O", 0.4453, 0.8783, 0.8315], ["O", 0.3214, 0.6675, 0.584], ["O", 0.8541, 0.662, 0.8101], ["O", 0.7567, 0.0954, 0.5773], ["O", 0.1936, 0.427, 0.0863], ["Sc", 0.979, 0.2425, 0.1494], ["Zr", 0.8452, 0.9871, 0.6843], ["Sc", 0.7855, 0.6331, 0.2369], ["Zr", 0.3688, 0.0569, 0.4706], ["O", 0.5502, 0.0318, 0.4571], ["O", 0.6137, 0.3873, 0.5421], ["O", 0.4729, 0.8274, 0.1078], ["O", 0.176, 0.907, 0.2134], ["O", 0.4624, 0.0552, 0.0533], ["O", 0.778, 0.2749, 0.4198], ["O", 0.7763, 0.9468, 0.3718], ["O", 0.2035, 0.4673, 0.4472], ["O", 0.8728, 0.6356, 0.4146], ["Sc", 0.8539, 0.9664, 0.2072], ["Sc", 0.2423, 0.2844, 0.985], ["Sc", 0.1543, 0.7954, 0.8837], ["Zr", 0.5739, 0.5867, 0.9745], ["O", 0.9983, 0.1671, 0.5885], ["O", 0.2815, 0.6824, 0.2583], ["O", 0.5546, 0.792, 0.6102], ["O", 0.0325, 0.2324, 0.3241], ["O", 0.9587, 0.4255, 0.5131], ["O", 0.2629, 0.6616, 0.8115], ["Sc", 0.5222, 0.2136, 0.9471], ["Sc", 0.2572, 0.551, 0.9702], ["O", 0.5499, 0.5985, 0.7743], ["O", 0.7474, 0.5674, 0.6238], ["Sc", 0.247, 0.4879, 0.2573], ["Zr", 0.8355, 0.7757, 0.9506], ["Zr", 0.3512, 0.2733, 0.7062], ["Zr", 0.6203, 0.8609, 0.4503], ["O", 0.8248, 0.1542, 0.2332], ["O", 0.2599, 0.9195, 0.5156], ["O", 0.1516, 0.9512, 0.7731], ["O", 0.9094, 0.0824, 0.8284]]}, "structure_after_r2scan": {"lattice_angstrom": [[11.23, 0.041, 0.027], [0.041, 11.171, -0.113], [0.027, -0.113, 10.956]], "sites_fractional": [["Zr", 0.7176, 0.3093, 0.2306], ["Sc", 0.0455, 0.5778, 0.442], ["Zr", 0.9165, 0.8316, 0.4347], ["O", 0.8532, 0.6289, 0.06], ["Sc", 0.4292, 0.7213, 0.7162], ["O", 0.3977, 0.4435, 0.616], ["Sc", 0.7834, 0.1237, 0.997], ["Zr", 0.5793, 0.9189, 0.962], ["O", 0.9722, 0.9419, 0.5824], ["O", 0.2338, 0.9407, 0.9744], ["O", 0.1967, 0.1384, 0.4539], ["Zr", 0.7872, 0.4499, 0.4816], ["O", 0.8691, 0.3932, 0.1618], ["O", 0.4042, 0.2985, 0.0612], ["O", 0.354, 0.1782, 0.8669], ["O", 0.6421, 0.0789, 0.8914], ["Zr", 0.2342, 0.5248, 0.6642], ["O", 0.4138, 0.5891, 0.0495], ["Sc", 0.3249, 0.0074, 0.8205], ["Zr", 0.102, 0.7368, 0.2025], ["Sc", 0.3417, 0.9395, 0.1312], ["Sc", 0.6254, 0.1932, 0.4976], ["O", 0.9192, 0.7941, 0.2318], ["O", 0.8136, 0.3616, 0.7049], ["Zr", 0.4846, 0.6874, 0.2343], ["O", 0.7775, 0.825, 0.5696], ["O", 0.9903, 0.442, 0.8475], ["Sc", 0.2803, 0.764, 0.4351], ["Sc", 0.1435, 0.0768, 0.2828], ["O", 0.3257, 0.3262, 0.3168], ["O", 0.892, 0.2666, 0.9663], ["O", 0.994, 0.8606, 0.9321], ["O", 0.0892, 0.757, 0.4125], ["O", 0.1164, 0.1942, 0.8602], ["O", 0.3434, 0.0661, 0.2778], ["Zr", 0.4464, 0.3985, 0.4418], ["O", 0.6956, 0.456, 0.9147], ["Sc", 0.9633, 0.262, 0.7855], ["O", 0.1513, 0.1638, 0.1024], ["Sc", 0.8664, 0.4524, 0.9859], ["Zr", 0.6451, 0.4278, 0.7297], ["O", 0.7487, 0.932, 0.0564], ["O", 0.6528, 0.7383, 0.316], ["O", 0.7149, 0.4771, 0.3229], ["O", 0.0786, 0.5659, 0.2601], ["Zr", 0.0717, 0.0431, 0.9455], ["Sc", 0.7023, 0.7228, 0.7056], ["O", 0.7427, 0.8773, 0.8079], ["O", 0.1496, 0.6922, 0.0274], ["O", 0.1908, 0.3374, 0.644], ["O", 0.2827, 0.4186, 0.8394], ["Sc", 0.1313, 0.0353, 0.6068], ["O", 0.4389, 0.5371, 0.3322], ["O", 0.6262, 0.5918, 0.1464], ["O", 0.5307, 0.3002, 0.7787], ["O", 0.5576, 0.2691, 0.326], ["O", 0.4449, 0.8196, 0.3739], ["O", 0.3104, 0.0935, 0.6582], ["O", 0.9538, 0.0575, 0.0799], ["O", 0.6472, 0.7411, 0.9446], ["O", 0.0721, 0.6011, 0.6381], ["Sc", 0.9248, 0.5298, 0.7091], ["O", 0.6475, 0.2471, 0.0731], ["O", 0.9888, 0.9988, 0.348], ["Sc", 0.4252, 0.2159, 0.211], ["Sc", 0.1122, 0.3052, 0.4826], ["Sc", 0.8999, 0.1317, 0.4484], ["O", 0.4377, 0.225, 0.5325], ["O", 0.4499, 0.8767, 0.8257], ["O", 0.3206, 0.6699, 0.5801], ["O", 0.8572, 0.6683, 0.8074], ["O", 0.7561, 0.1016, 0.5869], ["O", 0.1987, 0.4322, 0.0872], ["Sc", 0.9757, 0.2415, 0.1497], ["Zr", 0.8298, 0.9835, 0.693], ["Sc", 0.7841, 0.6287, 0.2415], ["Zr", 0.3659, 0.0568, 0.4702], ["O", 0.5473, 0.0286, 0.4622], ["O", 0.6172, 0.3802, 0.5424], ["O", 0.477, 0.825, 0.1065], ["O", 0.1789, 0.9047, 0.2138], ["O", 0.4617, 0.0488, 0.0427], ["O", 0.779, 0.2656, 0.4148], ["O", 0.7733, 0.9467, 0.3747], ["O", 0.2003, 0.4782, 0.4521], ["O", 0.8719, 0.6379, 0.4165], ["Sc", 0.8528, 0.9686, 0.2095], ["Sc", 0.2393, 0.2859, 0.9831], ["Sc", 0.154, 0.7938, 0.8777], ["Zr", 0.5764, 0.5833, 0.9754], ["O", 0.0049, 0.1825, 0.5931], ["O", 0.281, 0.6829, 0.2568], ["O", 0.5569, 0.7812, 0.6068], ["O", 0.0259, 0.2296, 0.3262], ["O", 0.9628, 0.4267, 0.5108], ["O", 0.2684, 0.6607, 0.8096], ["Sc", 0.52, 0.2088, 0.9448], ["Sc", 0.2611, 0.5531, 0.9694], ["O", 0.5536, 0.5962, 0.7749], ["O", 0.7489, 0.5632, 0.6256], ["Sc", 0.2499, 0.4923, 0.2608], ["Zr", 0.8372, 0.7749, 0.9558], ["Zr", 0.3531, 0.276, 0.7058], ["Zr", 0.6182, 0.8587, 0.4509], ["O", 0.8128, 0.1553, 0.2054], ["O", 0.2556, 0.9232, 0.5132], ["O", 0.1558, 0.9482, 0.7688], ["O", 0.9101, 0.0786, 0.8284]]}, "run_times": ["r²SCAN and HSE06 on the channel in our DFT code, 2 runs (3 to 12 atoms): 8 to 30 s each on 16 vCPUs (AMD EPYC, Intel Xeon).", "melt, quench and vibrations of the glass with PET-MAD, 6 runs (108 atoms): 1,836 to 2,384 s each on 4 vCPUs (AMD EPYC).", "r²SCAN relaxation of the glass in our DFT code, 6 runs (108 atoms): 117 to 609 s each on 16 vCPUs (AMD EPYC, Intel Xeon).", "levels of the glass in our DFT code, once with HSE06 and twice with dielectric-dependent PBE0, 6 runs (108 atoms): 247 to 283 s each on 16 vCPUs (AMD EPYC).", "melt and quench of the film with PET-MAD, 16 runs (128 atoms): 1,323 to 2,330 s each on 4 vCPUs (AMD EPYC).", "relaxation of the sheet on the film with PET-MAD and D3, 16 runs (164 atoms): 304 to 668 s each on 4 vCPUs (AMD EPYC).", "r²SCAN+rVV10 relaxation of the stack in our DFT code, 16 runs (164 atoms): 57 to 151 s each on 16 vCPUs (AMD EPYC, Intel Xeon)."]}